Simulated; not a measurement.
{"subject": "A step of wet etching: the Si–N bond of Si(NH₂)₃–N(CH₃)₂, attacked in water by HF, with 3 further water molecules", "context": "The cluster is a free molecule that stands for one site of SiCN, with no lattice to hold it. The etchant is met in dilute HF. Clusters and etchants are crossed systematically, so this needn't be a workable etch, and one step's rate isn't a film's etch rate.", "cluster_smiles": "C[N:2](C)[Si:1](N)(N)N", "etchant_smiles": "[FH:3]", "numbered_atoms": "1 is the centre, 2 leaves it, and 3 or an atom like it attacks. Protons on N, O, S and halogens are free to move, so the names are of the starting forms.", "total_charge": 0, "method": {"search": "A learned potential (OrbMol-v2), with a correction for the solvent that we fitted to DFT, searched at random for the complexes, intermediates and saddles, with protons passing directly or by way of the other molecules. It kept only paths on which the named etchant breaks the named bond, though a water may bind the centre too, and which leave the cluster's other bonds whole. So an attack by another of the molecules, on another bond or on a capping group may be faster. Most of that search ran on a quicker network that we taught to copy the potential, which then refined the lowest. All structures are closed shells, so no path by way of radicals, or of the solid's own electrons and holes, was searched.", "structures_and_vibrations": "B3LYP-D4 in PySCF, in a C-PCM continuum of water with SMD's radii (but at least 2 Å for metals), then converged the lowest candidates, followed each saddle downhill to both its ends by relaxations in short steps, and gave the vibrations, by differences of its forces. Its basis is def2-SVP on H to F, and def2-TZVP on heavier atoms without the main groups' f functions, with diffuse functions on N, chalcogens and halogens. Every structure, vibration and energy here is from DFT or beyond. ", "energies": "Final energies are single points by PySCF, in the def2-TZVPD basis with density fitting, in SMD's continuum of water at 25 °C, with SMD18's radii for Br and I and at least 2 Å for each metal. Elements past Kr have def2's scalar-relativistic core potentials, and there is no other relativity, no spin–orbit coupling and no counterpoise correction. The second continuum is C-PCM, with 1.2 times the van der Waals radii (1.32 Å for H, and at least 2.4 Å for metals) and no surface tensions. The values in a vacuum are on the same structures. There most ions with two or more negative charges don't bind their last electrons, which only the basis holds in. CCSD(T) is a composite estimate of its basis limit in a vacuum, with ωB97M-V's solvation energy added: Hartree–Fock in quadruple zeta, MP2's correlation extrapolated from triple and quadruple zeta (both by PySCF), and Psi4's DLPNO-CCSD(T) less its local MP2 in triple zeta, with its normal cut-offs, but for a tight one on pairs and looser ones on triples. The bases are jun-cc-pV(n+d)Z for H, B to F and Al to Cl, cc-pwCVnZ for the d block, and aug-cc-pwCVnZ less its highest diffuse shell for the heavier p block, with core potentials from Cu on. The d block's outer cores and the heavier p block's d shells are correlated, and other cores are frozen. On 14 small reactions of ours, the local approximation was 0.014 eV (0.6% of their mean size) from canonical CCSD(T) on average, and at most 0.04 eV (3%), and bound every complex a little too weakly.", "charges_and_bond_orders": "Charges, Wiberg's bond orders (both in intrinsic atomic orbitals) and frontier levels are ωB97M-V's in SMD. Atoms are numbered by their lines in that point's own structure, and angles are in degrees.", "free_energies": "A free energy adds to each method's energy the zero-point and thermal terms of a rigid rotor and harmonic oscillator, with Grimme's free-rotor entropy for soft modes, at 1 mol/L. Each state is the lowest arrangement that was found for it, with no symmetry number or entropy of conformers, so values are for one bond. Changes of conformer and of hydrogen bonds, the moves of protons away from an intermediate's centre or within the reactants' and products' complexes, and a metal's uptake of water are all taken to be fast.", "barriers_and_rates": "The barrier is the largest rise in free energy along the path, from the separate reactants, their complex, or any intermediate that is reached before that rise's top. B3LYP-D4, with estimated thermal terms, judges which minima off the path are so reached. But where such a minimum seemed deep enough to raise the barrier, and its way in lay within about 30 kJ/mol of that top, ωB97M-V at 25 °C settles it for all methods. Every method's barrier is along the path that is lowest by ωB97M-V, which needn't be its own lowest. Rates are Eyring's, with no tunnelling or recrossing. The continuum is that of pure water at 25 °C at every temperature, which is a rough stand-in for a hot or concentrated bath, and its own entropy is counted in the energy. Bringing molecules together costs a gas's entropy here, so a barrier from the separate reactants probably grows too fast with temperature, by roughly 15 kJ/mol in 100 K, and these rates give no reliable activation energy."}, "known_errors": "These calculations missed their check against measurements, in every method. On 31 measured rates of molecules in water, ωB97M-V's barriers are 13 kJ/mol (17%) off on average, which is over a hundredfold in rate. It orders 49 of 53 clearly different pairs of molecules' rates rightly, but its differences are about as far off as the measured ones are large. Against 19 etch rates of Si, Ge and their compounds, each taken as one site's barrier, it's 27 kJ/mol (30%) off, and orders only 16 of 21 clear pairs rightly, so it doesn't predict selectivities. Its 22 activation energies are 30 kJ/mol (51%) too low on average. No molecule tested an oxidation, fluoride's attack on Si, or any bond of Si or Ge but Si–O, and nothing tested HfO₂, ZrO₂, a low-k film or any III–V compound but AlN. For Si–N bonds, ωB97M-V's barriers are 38 kJ/mol (40%) too low on average against six etch rates of silicon nitride, and they wrongly make it faster than silica in dilute HF. In our own tests, three new searches in place of the one, with an earlier and less thorough way of following them up, moved 102 barriers by 4 kJ/mol (6%) on average, 13 of them by over 10, and by at most 26. Converging and vibrating the structures again in a triple-zeta basis on every atom moved 21 smaller cases' barriers by 1.2 kJ/mol (1.4%) on average, and by at most 4. The forces leave out the grid's response. Adding it, on a finer grid, moved 34 structures' free energies by 0.3 kJ/mol on average (0.4% of a typical barrier), and by at most 3.", "separate_reactants": {"about": "The zero of every level is the cluster alone at 1 mol/L, and the etchant together with its waters at 1 mol/L, each in the continuum.", "cluster": {"centre": "Si4", "centre's_charge": 1.71, "centre's_neighbours": [{"atoms": "Si4–N2", "group": "N(C)(C), which leaves", "length_ang": 1.728, "bond_order": 0.76, "charge": -0.7, "hydrogen_bonds_accepted": 0}, {"atoms": "Si4–N5", "group": "NH₂", "length_ang": 1.725, "bond_order": 0.8, "charge": -1.05, "hydrogen_bonds_accepted": 0, "angle_from_the_leaving_atom": 105}, {"atoms": "Si4–N6", "group": "NH₂", "length_ang": 1.725, "bond_order": 0.8, "charge": -1.05, "hydrogen_bonds_accepted": 0, "angle_from_the_leaving_atom": 105}, {"atoms": "Si4–N7", "group": "NH₂", "length_ang": 1.729, "bond_order": 0.79, "charge": -1.06, "hydrogen_bonds_accepted": 0, "angle_from_the_leaving_atom": 121}], "highest_filled_eV": -8.281, "lowest_empty_eV": 0.915}, "etchant_with_its_waters": {"molecules": "HF + 3 H₂O", "highest_filled_eV": -11.694}}, "mechanism": "associative: the centre takes a new group, and the bond breaks afterwards", "lowest_path_found": [{"point": "the reactants' complex", "molecules": "SiC₂H₁₃N₄⁺ + F⁻ + 3 H₂O", "free_energy_at_25_C_kJ_per_mol": {"ωB97M-V": -31.4, "PBE0-D3(BJ)": -32.0, "r²SCAN-D4": -34.5, "LC-ωPBE-D3(BJ)": -36.0, "ωB97M-V in C-PCM": -13.7}, "energy_without_thermal_terms_by_ωB97M-V_kJ_per_mol": -88.8, "centre": "Si4", "centre's_charge": 1.76, "centre's_neighbours": [{"atoms": "Si4–N2", "group": "NH(C)(C), which leaves", "length_ang": 1.868, "bond_order": 0.51, "charge": -0.51, "hydrogen_bonds_accepted": 0}, {"atoms": "Si4–N5", "group": "NH₂", "length_ang": 1.681, "bond_order": 0.9, "charge": -1.05, "hydrogen_bonds_accepted": 0, "angle_from_the_leaving_atom": 104}, {"atoms": "Si4–N6", "group": "NH₂", "length_ang": 1.717, "bond_order": 0.81, "charge": -1.02, "hydrogen_bonds_accepted": 1, "angle_from_the_leaving_atom": 102}, {"atoms": "Si4–N7", "group": "NH₂", "length_ang": 1.69, "bond_order": 0.88, "charge": -1.04, "hydrogen_bonds_accepted": 0, "angle_from_the_leaving_atom": 110}], "imaginary_modes_counted_as_real_per_cm": ["70i"]}, {"point": "saddle 1", "what": "Between the two ends of its descents, Si4–F8 forms.", "unstable_mode_per_cm": "146i", "that_mode_mostly_changes": ["Si4–F8"], "free_energy_at_25_C_kJ_per_mol": {"ωB97M-V": -8.0, "PBE0-D3(BJ)": -0.6, "r²SCAN-D4": -8.6, "LC-ωPBE-D3(BJ)": -9.1, "ωB97M-V in C-PCM": 8.8}, "energy_without_thermal_terms_by_ωB97M-V_kJ_per_mol": -73.7, "centre": "Si4", "centre's_charge": 1.73, "centre's_neighbours": [{"atoms": "Si4–N2", "group": "NH(C)(C), which leaves", "length_ang": 1.899, "bond_order": 0.48, "charge": -0.49, "hydrogen_bonds_accepted": 0}, {"atoms": "Si4–N5", "group": "NH₂", "length_ang": 1.724, "bond_order": 0.8, "charge": -0.99, "hydrogen_bonds_accepted": 1, "angle_from_the_leaving_atom": 110}, {"atoms": "Si4–N6", "group": "NH₂", "length_ang": 1.728, "bond_order": 0.8, "charge": -1.05, "hydrogen_bonds_accepted": 0, "angle_from_the_leaving_atom": 103}, {"atoms": "Si4–N7", "group": "NH₂", "length_ang": 1.692, "bond_order": 0.88, "charge": -1.02, "hydrogen_bonds_accepted": 0, "angle_from_the_leaving_atom": 111}, {"atoms": "Si4–F8", "group": "F", "length_ang": 2.279, "bond_order": 0.18, "charge": -0.68, "hydrogen_bonds_accepted": 2, "angle_from_the_leaving_atom": 75}]}, {"point": "intermediate 1", "what": "an adduct", "molecules": "SiC₂H₁₃N₄F + 3 H₂O", "free_energy_at_25_C_kJ_per_mol": {"ωB97M-V": -54.2, "PBE0-D3(BJ)": -51.8, "r²SCAN-D4": -58.3, "LC-ωPBE-D3(BJ)": -56.1, "ωB97M-V in C-PCM": -37.0}, "energy_without_thermal_terms_by_ωB97M-V_kJ_per_mol": -129.9, "centre": "Si4", "centre's_charge": 1.76, "centre's_neighbours": [{"atoms": "Si4–N2", "group": "NH(C)(C), which leaves", "length_ang": 2.098, "bond_order": 0.36, "charge": -0.48, "hydrogen_bonds_accepted": 0}, {"atoms": "Si4–N5", "group": "NH₂", "length_ang": 1.757, "bond_order": 0.74, "charge": -1.0, "hydrogen_bonds_accepted": 1, "angle_from_the_leaving_atom": 88}, {"atoms": "Si4–N6", "group": "NH₂", "length_ang": 1.752, "bond_order": 0.74, "charge": -1.0, "hydrogen_bonds_accepted": 1, "angle_from_the_leaving_atom": 89}, {"atoms": "Si4–N7", "group": "NH₂", "length_ang": 1.744, "bond_order": 0.76, "charge": -1.0, "hydrogen_bonds_accepted": 1, "angle_from_the_leaving_atom": 88}, {"atoms": "Si4–F8", "group": "F", "length_ang": 1.715, "bond_order": 0.49, "charge": -0.66, "hydrogen_bonds_accepted": 0, "angle_from_the_leaving_atom": 179}]}, {"point": "saddle 2", "what": "Between the two ends of its descents, Si4–N2 breaks.", "unstable_mode_per_cm": "64i", "that_mode_mostly_changes": ["N2–Si4"], "free_energy_at_25_C_kJ_per_mol": {"ωB97M-V": -45.5, "PBE0-D3(BJ)": -43.9, "r²SCAN-D4": -47.9, "LC-ωPBE-D3(BJ)": -42.5, "ωB97M-V in C-PCM": -31.5}, "energy_without_thermal_terms_by_ωB97M-V_kJ_per_mol": -103.3, "centre": "Si4", "centre's_charge": 1.86, "centre's_neighbours": [{"atoms": "Si4–N2", "group": "NH(C)(C), which leaves", "length_ang": 3.378, "bond_order": 0, "charge": -0.53, "hydrogen_bonds_accepted": 0}, {"atoms": "Si4–N5", "group": "NH₂", "length_ang": 1.717, "bond_order": 0.79, "charge": -1.02, "hydrogen_bonds_accepted": 1, "angle_from_the_leaving_atom": 68}, {"atoms": "Si4–N6", "group": "NH₂", "length_ang": 1.717, "bond_order": 0.79, "charge": -1.02, "hydrogen_bonds_accepted": 1, "angle_from_the_leaving_atom": 83}, {"atoms": "Si4–N7", "group": "NH₂", "length_ang": 1.712, "bond_order": 0.8, "charge": -1.02, "hydrogen_bonds_accepted": 1, "angle_from_the_leaving_atom": 78}, {"atoms": "Si4–F8", "group": "F", "length_ang": 1.63, "bond_order": 0.6, "charge": -0.6, "hydrogen_bonds_accepted": 0, "angle_from_the_leaving_atom": 169}]}, {"point": "the products' complex", "molecules": "SiH₈N₃OF + C₂H₇N + 2 H₂O", "free_energy_at_25_C_kJ_per_mol": {"ωB97M-V": -99.1, "PBE0-D3(BJ)": -99.0, "r²SCAN-D4": -110.1, "LC-ωPBE-D3(BJ)": -98.7, "ωB97M-V in C-PCM": -90.1}, "energy_without_thermal_terms_by_ωB97M-V_kJ_per_mol": -174.2, "centre": "Si4", "centre's_charge": 1.82, "centre's_neighbours": [{"atoms": "Si4–N2", "group": "NH(C)(C), which leaves", "length_ang": 3.84, "bond_order": 0, "charge": -0.49, "hydrogen_bonds_accepted": 1}, {"atoms": "Si4–N5", "group": "NH₂", "length_ang": 1.758, "bond_order": 0.73, "charge": -1.01, "hydrogen_bonds_accepted": 1}, {"atoms": "Si4–N6", "group": "NH₂", "length_ang": 1.752, "bond_order": 0.74, "charge": -1.01, "hydrogen_bonds_accepted": 1}, {"atoms": "Si4–N7", "group": "NH₃", "length_ang": 2.031, "bond_order": 0.38, "charge": -0.77, "hydrogen_bonds_accepted": 0}, {"atoms": "Si4–F8", "group": "F", "length_ang": 1.713, "bond_order": 0.49, "charge": -0.65, "hydrogen_bonds_accepted": 0}, {"atoms": "Si4–O9", "group": "OH", "length_ang": 1.657, "bond_order": 0.75, "charge": -0.96, "hydrogen_bonds_accepted": 0}]}], "barrier": {"at_25_C_kJ_per_mol": {"ωB97M-V": 23.4, "PBE0-D3(BJ)": 31.4, "r²SCAN-D4": 25.9, "LC-ωPBE-D3(BJ)": 26.9, "ωB97M-V in C-PCM": 22.5}, "range_over_the_methods_kJ_per_mol": 8.9, "that_range_as_percent_of_ωB97M-V's_barrier": 38, "by_ωB97M-V_it_runs": "from the reactants' complex to saddle 1", "its_parts_by_ωB97M-V_kJ_per_mol": {"energy_in_a_vacuum": 16.7, "the_continuum": -1.5, "zero_point_energy": 4.2, "thermal_enthalpy": -3.3, "minus_T_times_entropy": 7.3}, "the_same_rise_by_the_structures'_B3LYP-D4_kJ_per_mol": 37.3}, "rates": [{"celsius": 25, "barrier_by_ωB97M-V_kJ_per_mol": 23.4, "log10_of_the_rate_per_second_with_1_mol_per_L_of_etchant": {"ωB97M-V": 8.7, "PBE0-D3(BJ)": 7.3, "r²SCAN-D4": 8.3, "LC-ωPBE-D3(BJ)": 8.1, "ωB97M-V in C-PCM": 8.8}, "log10_of_the_dilute_rate_constant_from_the_separate_reactants_by_ωB97M-V_L_per_mol_s": "so high that the reactants' meeting would limit it"}, {"celsius": 80, "barrier_by_ωB97M-V_kJ_per_mol": 24.4, "log10_of_the_rate_per_second_with_1_mol_per_L_of_etchant": {"ωB97M-V": 9.3, "PBE0-D3(BJ)": 8.1, "r²SCAN-D4": 8.9, "LC-ωPBE-D3(BJ)": 8.7, "ωB97M-V in C-PCM": 9.4}}], "net_reaction": {"about": "That bond's reaction with the neutral reagent, between separate molecules in the continuum with no explicit water, each at 1 mol/L but for water, which is pure. Against eight measured equilibria, ωB97M-V's net reactions are 28 kJ/mol (109%) too favourable for the four in which HF replaces a borate's OH, and 6 (47%) off on average for the rest. Against the NBS tables (Wagman et al., J. Phys. Chem. Ref. Data 11, Suppl. 2, 1982), ωB97M-V in SMD hydrates a lone HF 14 kJ/mol (43%) too weakly, and a water 4 kJ/mol (16%) too strongly, which by itself makes the side with HF too high.", "smiles": "CN(C)[Si](N)(N)N + F >> CNC + N[Si](N)(N)F", "free_energy_at_25_C_kJ_per_mol": {"ωB97M-V": -114.5, "PBE0-D3(BJ)": -110.3, "r²SCAN-D4": -118.9, "LC-ωPBE-D3(BJ)": -110.7, "CCSD(T)": -112.0, "ωB97M-V in C-PCM": -104.2}, "energy_without_thermal_terms_by_ωB97M-V_kJ_per_mol": -106.5}, "other_saddles_or_held_points": {"about": "These are the structures' own B3LYP-D4 energies, with no thermal terms, above the reactants' complex. None is on the paths above.", "list": [{"between": ["an adduct", "an adduct"], "is_a_saddle": true, "energy_kJ_per_mol": 9.6, "changing_bonds_ang": ["N–H 1.26", "O–H 1.25"]}, {"between": ["intermediate 1", "an adduct"], "is_a_saddle": true, "energy_kJ_per_mol": 18.0, "changing_bonds_ang": ["N–H 1.32", "O–H 1.20"]}, {"between": ["the reactants' complex", "an adduct"], "is_a_saddle": true, "energy_kJ_per_mol": 51.3, "changing_bonds_ang": ["Si–F 2.25"]}]}, "starts_in_the_search": 9186, "series": ["Si(NH₂)₃ bound to N, in which what changes is the group that leaves", "Si(NH₂)₃–N(CH₃)₂ with each etchant"], "structures_ang": {"the separate cluster": ["C -1.256 0.405 1.543", "N -0.023 0.363 0.769", "C 1.153 0.417 1.625", "Si 0.029 -0.207 -0.862", "N -1.438 0.352 -1.575", "N 1.564 0.300 -1.463", "N 0.012 -1.897 -1.226", "H -2.136 0.360 0.888", "H -1.323 -0.439 2.261", "H -1.317 1.338 2.135", "H 2.076 0.389 1.033", "H 1.160 1.347 2.225", "H 1.183 -0.430 2.341", "H -1.742 1.312 -1.429", "H -1.671 0.048 -2.518", "H 1.890 1.249 -1.295", "H 1.852 -0.014 -2.387", "H 0.826 -2.462 -0.997", "H -0.840 -2.430 -1.067"], "the reactants' complex": ["C 2.020 -0.427 0.020", "N 0.636 -0.095 0.468", "C 0.463 -0.391 1.920", "Si 0.136 1.641 -0.005", "N 0.100 1.616 -1.686", "N -1.393 1.803 0.758", "N 1.288 2.740 0.565", "F -0.931 -1.895 -0.792", "O -0.986 -0.831 -3.175", "O 0.281 -3.923 0.353", "O -3.012 -0.581 0.240", "H 2.111 -0.231 -1.054", "H 2.741 0.189 0.574", "H 2.212 -1.489 0.221", "H 1.068 0.309 2.511", "H 0.794 -1.419 2.116", "H -0.595 -0.295 2.190", "H -0.311 0.866 -2.248", "H 0.392 2.418 -2.238", "H -1.434 1.858 1.776", "H -1.996 2.529 0.367", "H 2.249 2.760 0.231", "H 1.187 3.198 1.467", "H -1.919 -0.748 -3.420", "H -0.993 -1.279 -2.287", "H -0.003 -0.758 -0.048", "H -0.179 -3.158 -0.082", "H 0.910 -3.510 0.963", "H -2.531 0.253 0.439", "H -2.305 -1.151 -0.146"], "saddle 1": ["C -1.799 -0.702 1.771", "N -1.000 -1.086 0.577", "C -0.748 -2.552 0.540", "Si 0.580 -0.051 0.378", "N 1.525 -0.664 -0.927", "N 1.525 -0.539 1.740", "N 0.293 1.579 0.731", "F -0.725 0.531 -1.397", "O 0.580 2.253 -2.938", "O 3.137 1.426 -1.947", "O -3.031 1.695 -0.892", "H -2.047 0.364 1.714", "H -1.208 -0.895 2.676", "H -2.719 -1.300 1.798", "H -0.221 -2.809 -0.386", "H -1.708 -3.083 0.580", "H -0.134 -2.834 1.405", "H 2.185 -1.407 -0.699", "H 1.048 -0.869 -1.802", "H 1.264 -0.240 2.676", "H 1.934 -1.470 1.775", "H -0.268 2.199 0.160", "H 0.758 2.038 1.508", "H -1.549 -0.846 -0.257", "H 0.067 1.620 -2.378", "H 1.508 2.091 -2.667", "H 3.430 1.982 -1.209", "H 2.622 0.688 -1.521", "H -2.156 1.263 -1.076", "H -3.142 1.617 0.066"], "intermediate 1": ["C 0.101 -0.682 2.334", "N 0.642 0.110 1.201", "C 1.885 -0.523 0.691", "Si -0.726 0.650 -0.296", "N 0.525 1.682 -0.971", "N -1.795 1.279 0.942", "N -0.812 -1.031 -0.750", "F -1.817 1.076 -1.549", "O 1.035 -1.826 -2.769", "O 2.281 0.683 -2.896", "O -3.568 -0.780 1.686", "H -0.746 -0.163 2.794", "H -0.233 -1.664 1.975", "H 0.885 -0.834 3.091", "H 2.318 0.084 -0.111", "H 1.651 -1.521 0.299", "H 2.616 -0.624 1.507", "H 0.394 -1.554 -2.063", "H 0.135 2.446 -1.523", "H -1.403 1.623 1.817", "H -2.923 -0.067 1.423", "H -2.453 1.975 0.593", "H -0.618 -1.754 -0.061", "H 0.919 1.015 1.596", "H 2.089 1.177 -3.707", "H -3.110 -1.607 1.479", "H 1.216 2.081 -0.337", "H 1.629 1.034 -2.221", "H 1.546 -1.001 -2.924", "H -1.662 -1.283 -1.252"], "saddle 2": ["C 1.523 -1.494 -1.824", "N 0.284 -0.796 -2.146", "C 0.498 0.553 -2.653", "Si -1.104 -0.141 0.863", "N -1.160 -1.810 0.466", "N -1.935 1.068 -0.030", "N 0.506 0.400 1.078", "F -1.873 -0.118 2.299", "O 1.073 -3.115 1.661", "O 0.429 2.251 3.255", "O -1.362 3.547 1.417", "H 1.302 -2.523 -1.502", "H 2.033 -0.983 -0.993", "H 2.235 -1.543 -2.675", "H 0.939 1.184 -1.864", "H -0.463 1.001 -2.949", "H 1.180 0.592 -3.529", "H -2.007 -2.322 0.716", "H -0.918 -1.989 -0.511", "H -2.955 1.028 -0.015", "H -1.628 1.227 -0.989", "H -1.577 2.741 0.891", "H 0.834 1.128 0.444", "H -0.235 -1.335 -2.841", "H 1.771 -2.994 1.000", "H 0.281 -2.674 1.259", "H 1.298 2.674 3.321", "H 0.542 1.540 2.574", "H -0.742 3.218 2.101", "H 1.230 -0.311 1.176"], "the products' complex": ["C 2.866 2.366 -0.150", "N 3.005 1.011 -0.683", "C 2.879 0.942 -2.138", "Si -0.374 -0.524 0.299", "N -1.288 0.256 1.584", "N -1.204 -1.351 -1.003", "N -0.551 -2.246 1.363", "F -0.328 0.934 -0.598", "O 1.265 -0.699 0.467", "O -4.029 -1.465 -0.731", "O -4.073 0.135 1.572", "H 3.586 3.078 -0.597", "H 3.016 2.354 0.940", "H 1.849 2.738 -0.353", "H 3.039 -0.093 -2.476", "H 1.863 1.247 -2.434", "H 3.600 1.599 -2.663", "H -1.178 1.269 1.608", "H -3.073 0.190 1.544", "H -1.115 -0.906 -1.916", "H -3.042 -1.419 -0.834", "H -1.052 -2.352 -1.114", "H -1.524 -2.531 1.513", "H 3.918 0.640 -0.411", "H -0.081 -3.028 0.898", "H -4.377 1.041 1.410", "H -1.162 -0.098 2.532", "H -4.189 -0.906 0.060", "H 1.871 -0.016 0.020", "H -0.119 -2.166 2.288"]}, "run_times": ["search by a learned potential (OrbMol-v2) plus a model of solvation (30 atoms): 698 s on 32 vCPUs (AMD EPYC).", "convergence of saddles, with the descents to their ends, by B3LYP-D4 in C-PCM water, in PySCF, 5 runs (30 atoms): 614 to 732 s each on 8 vCPUs (AMD EPYC).", "relaxation of the lowest candidates by B3LYP-D4 in C-PCM water, in PySCF, 3 runs (30 atoms): 424 to 586 s each on 8 vCPUs (AMD EPYC, Intel Xeon).", "vibrations by B3LYP-D4 in C-PCM water, in PySCF, 6 runs (19 to 30 atoms): 210 to 1,168 s each on 16 vCPUs (AMD EPYC, Intel Xeon).", "def2-TZVPD single points in PySCF, in four functionals in SMD water, and in ωB97M-V also in C-PCM and a vacuum, 11 runs (2 to 30 atoms): 11 to 1,525 s each on 4 vCPUs (AMD EPYC, Intel Xeon).", "search by a learned potential (OrbMol-v2) plus a model of solvation, 3 runs (11 to 19 atoms): 122 to 267 s each on 16 vCPUs (AMD EPYC, Intel Xeon).", "relaxation of the lowest candidates by B3LYP-D4 in C-PCM water, in PySCF, 5 runs (2 to 19 atoms): 12 to 256 s each on 4 vCPUs (AMD EPYC).", "vibrations by B3LYP-D4 in C-PCM water, in PySCF, 4 runs (2 to 11 atoms): 7 to 154 s each on 4 vCPUs (AMD EPYC).", "search by a learned potential (OrbMol-v2) plus a model of solvation, 2 runs (2 to 10 atoms): 11 to 20 s each on 4 vCPUs (AMD EPYC)."]}